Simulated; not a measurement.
{"formula": "Cu2(CH4N2S)(CN)2", "space_group": "P2_1", "property": "refractive index and optical absorption", "method": {"name": "r²SCAN by independent particles, moved to HSE06's gap, without excitons, local fields, phonons or spin–orbit coupling", "program": "dft", "known_error": "In our tests on 54 crystals with direct gaps over 1.2 eV, it missed the refractive index measured below the gap by 3% on average, while Abbe numbers were about a quarter too high, and absorption near the edge was often only half the measured."}, "notes": ["Local fields, which are strong in a molecule or a molecular ion, would lower the index most along its bonds, and can halve the birefringence.", "The onsets share the error of HSE06's gap. In our tests on 80 compounds of Cu or Ag, HSE06 missed the measured gap by 0.35 eV on average, and was usually too narrow.", "Coordinates of k are in the reciprocal axes of the conventional cell.", "The remaining notes are on the crystal's structure and ground state.", "r²SCAN puts Cu's and Ag's filled d levels too high, so such a compound's gap is typically 0.6 to 1.1 eV too narrow, and can close."], "caution": "The crystal's structure or ground state is in some doubt; see the notes after the results.", "structure": {"cell": {"a": 3.67, "b": 12.98, "c": 7.132, "beta": 94.8}, "sites": [["Cu", "2a", 0.2018, 0, 0.1515], ["Cu", "2a", 0.0092, 0.8322, 0.5558], ["C", "2a", -0.0733, 0.6985, 0.6398], ["C", "2a", 0.1103, 0.9679, 0.9], ["C", "2a", 0.5338, 0.2594, 0.7984], ["N", "2a", -0.1293, 0.6188, 0.708], ["N", "2a", 0.0442, 0.9357, 0.7479], ["N", "2a", 0.4013, 0.2685, 0.9642], ["N", "2a", 0.3768, 0.668, 0.2648], ["H", "2a", 0.346, 0.3388, 0.0149], ["H", "2a", 0.2813, 0.6624, 0.3933], ["H", "2a", 0.3703, 0.2073, 0.0495], ["H", "2a", 0.4255, 0.6021, 0.1952], ["S", "2a", 0.5765, 0.3687, 0.6582]], "relaxed_in": "r²SCAN", "starting_structure": "a measured one from the Crystallography Open Database"}, "values": {"refractive_index_at_long_wavelengths": 1.93, "electronic_permittivity": 3.72, "refractive_index_at_589_nm": 2.0, "refractive_index_at_589_nm_by_polarisation": {"nearly perpendicular to the bc plane": 1.8, "along b": 2.07, "at 3° from c": 2.11}, "birefringence_at_long_wavelengths": 0.276, "birefringence_at_589_nm": 0.31, "abbe_number": 18, "onset_of_direct_absorption_at_1_per_μm_eV": 3.61, "onset_above_band_gap_eV": 0.42, "onset_of_direct_absorption_at_10_per_μm_eV": 4.23, "direct_absorption_at_589_nm_per_μm": 0, "efficiency_of_an_ideal_solar_cell_0.5_μm_thick_by_direct_absorption_percent": 0.7}, "ground_state": {"method": "r²SCAN", "program": "dft", "energy_above_hull_meV_per_atom": 170, "magnetic_order": "none"}, "notes_on_the_results": {"notes": ["Every transition is moved up by 1.16 eV, which makes the least direct gap 3.48 eV, as in HSE06. The band gap in HSE06 is 3.19 eV, and without phonons nothing is absorbed between the two.", "The transition across r²SCAN's least direct gap, at the zone-boundary point k = (0.5, 0, −0.5), is forbidden or nearly so: its Kane energy 2|p|²/m is under 0.01 eV. The first transition at that point whose mean Kane energy is 1 eV or more lies 2.04 eV higher.", "Some polarisation reaches 1 per μm at 3.56 eV, and at 3.83 eV all of them do, a spread of 0.28 eV. The first polarisation lies perpendicular to the ab plane and the last nearly perpendicular to the bc plane, 83° apart.", "Up to 10 eV, the mean ε₂, smoothed, has peaks of 4.1 at 5.3 eV and 4.3 at 7.0 eV.", "Sunlight (AM1.5G) offers 1.1 mA/cm² above the band gap of 3.19 eV, of which a film 500 nm thick on a mirror, with no reflection at its front, absorbs 0.3 by direct transitions. With only the radiative loss of a perfect absorber with that gap, a film's efficiency would be 0.7%.", "The remaining notes are on the crystal's structure and ground state.", "The crystal's relaxation moved far from the starting structure."]}, "run_times": {"this_property": ["HSE06 single point with band energies (28 atoms, 30 k-points, bands at 7 k-points): 58 s on 16 vCPUs (AMD EPYC).", "r²SCAN single point with independent-particle optics (28 atoms, 56 k-points, 77 empty bands): 22 min on 4 vCPUs (AMD EPYC).", "r²SCAN single point with independent-particle optics (28 atoms, 56 k-points, 1 k-point for the optics, 39 empty bands): 21 s on 16 vCPUs (AMD EPYC).", "Together these used 1.8 vCPU-hours."]}}